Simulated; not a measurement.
{"formula": "B2CS", "space_group": "I-42d", "property": "orbital make-up of the electronic states", "method": {"name": "r²SCAN, with Löwdin's projections of the states", "program": "our DFT code", "known_error": "In our tests on 61 crystals, our DFT code and VASP agreed within 0.05 eV on a centre and 1 point on a share nine times in ten, but another choice of orbitals often changes a share by 10 to 60% of itself, and typically moves a centre by 0.1 eV, or by 0.3 for an early metal's d and 0.7 for a metal's p."}, "notes": ["Our DFT code projects the states on free atoms' orbitals, made orthogonal by Löwdin's method, and our own script averages over energy, so counts and shares are approximate.", "A shell's centre is the mean energy of the middle 80% of its filled states, over all its element's atoms, and its marks are the means around their 10% and 90% points. Its count includes its share of the bonds, so a formally empty shell has one too.", "Energies are from the valence-band top, and states are counted down to −17 eV. A shell may have gaps between its marks, so its centre is a mean and needn't be a level. Weight in a distant band can pull a mark far out, and the centre too.", "The shares of the highest filled and the lowest empty state are means over any states that are degenerate with them. Those within 0.3 eV can differ, since a flatter band nearby can outweigh that state.", "The rest of the states lies in shells that aren't named, such as most elements' outer s, or in no orbital, as between the atoms.", "The remaining notes are on the crystal's structure and ground state.", "The gap in r²SCAN is typically 20 to 30% too narrow, by our tests."], "structure": {"cell": {"a": 4.149, "c": 8.201}, "sites": [["B", "8d", 0.1853, 0.25, 0.125], ["C", "4a", 0, 0, 0], ["S", "4b", 0, 0, 0.5]], "relaxed_in": "r²SCAN", "starting_structure": "a calculated one from the Alexandria database"}, "values": {"filled_shells": {"B 2p": {"electrons_per_atom": 2.1, "centre_eV": null, "lower_mark_eV": null, "upper_mark_eV": -2.3}, "C 2p": {"electrons_per_atom": 3.4, "centre_eV": -4.46, "lower_mark_eV": -8.9, "upper_mark_eV": -1.7}, "S 3p": {"electrons_per_atom": 4.0, "centre_eV": -5.99, "lower_mark_eV": -10.0, "upper_mark_eV": -2.2}}, "shares_within_0.3_eV_of_the_valence_band_top_percent": {"C 2p": 46, "S 3p": 30, "B 2p": 21, "the rest": 3}, "shares_within_0.3_eV_of_the_conduction_band_bottom_percent": {"B 2p": 57, "S 3p": 4, "C 2p": 2, "the rest": 37}, "shares_of_the_highest_filled_state_percent": {"C 2p": 47, "S 3p": 30, "B 2p": 20, "the rest": 2}, "shares_of_the_lowest_empty_state_percent": {"B 2p": 58, "S 3p": 3, "C 2p": 1, "the rest": 38}}, "ground_state": {"method": "r²SCAN", "program": "our DFT code", "energy_above_hull_meV_per_atom": 75, "magnetic_order": "none"}, "notes_on_the_results": {"notes": ["Part of B 2p lies far down, among the s bands, which pull its lower mark down to −13.9 eV, and can pull its centre too, which comes out at −6.48 eV, so neither is given as a value."]}, "run_times": {"this_property": ["Our DFT code, r²SCAN single point with density of states (8 atoms, 7×7×7 k-mesh, 15×15×15 k-mesh for the density of states): 19 s on 4 vCPUs (AMD EPYC)."]}}